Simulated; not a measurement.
{"formula": "LiNpBr6", "space_group": "R-3", "property": "band gap", "method": {"name": "HSE06, without phonons or spin–orbit coupling", "program": "dft", "known_error": "We have no test on such magnets, and in our tests on four magnetic dioxides of actinides HSE06 missed the measured gap by 0.3 eV on average."}, "notes": ["Whether the gap is direct is judged in the zone of the magnetic cell, which is twice as large as the crystal's primitive cell and folds its bands.", "Spin–orbit coupling, which is left out, splits a partly filled f shell, and may change this gap markedly.", "The remaining notes are on the crystal's structure and ground state.", "A partly filled 5f shell has several states in r²SCAN, and a calculation can end in one that is up to 0.1 eV per atom above the lowest, with another gap and another ranking of the magnetic orders.", "The ground state's moments on neptunium are the spins alone, without the orbital moments that spin–orbit coupling brings. The real moments on neptunium, and their order, may be quite different, or they may vanish.", "r²SCAN puts the filled 5f levels of neptunium too high and the empty ones too low, so the real gap may be much wider than r²SCAN's, as it was by 1.5 to 2 eV in our tests of three dioxides.", "r²SCAN+rVV10 can choose the wrong magnetic order, or give one to a crystal that really has none."], "structure": {"cell": {"a": 6.668, "c": 18.672}, "sites": [["Li", "3a", 0, 0, 0], ["Np", "3b", 0, 0, 0.5], ["Br", "18f", 0.0076, 0.3389, 0.2505]], "relaxed_in": "r²SCAN+rVV10", "starting_structure": "a calculated one from the Open Quantum Materials Database"}, "values": {"band_gap_eV": 1.9, "gap_type": "indirect, but nearly direct", "least_direct_gap_eV": 1.92, "band_gap_with_spin_orbit_eV": null}, "ground_state": {"method": "r²SCAN+rVV10", "program": "dft", "energy_above_hull_meV_per_atom": 53, "band_gap_eV": 0.87, "band_gap_with_spin_orbit_eV": 0.66, "magnetic_order": "antiferromagnetic"}, "notes_on_the_results": {"notes": ["HSE06 with spin–orbit coupling isn't set up here for magnets. The change that the coupling makes in r²SCAN+rVV10 would leave a gap of 1.68 eV, but what it does to this partly filled shell there needn't hold in HSE06.", "The remaining notes are on the crystal's structure and ground state.", "A run with spin–orbit coupling can settle in several states, so it was started both afresh and from the saved density of a run without the coupling. The start from the density gives the values with the coupling, since it ended 8 meV per Np atom below the fresh start, which had a gap of 0.59 eV. These starts can't rule out a still lower state. Each run that read the density was on the DFT code, and its time includes a repeat of the run that saved it."]}, "run_times": {"this_property": ["HSE06 single point with band energies, 2 runs (16 atoms, 18 k-points, bands at 8 k-points, spin-polarised): 12 to 21 min each on 16 vCPUs (Intel Xeon).", "PBEsol+U single point, 2 runs (16 atoms, 8 k-points, spin-polarised): 20 s to 4.9 min each on 4 vCPUs (Intel Xeon).", "PBEsol+U search for the lowest filling of the orbitals (16 atoms, 8 k-points, spin-polarised, light settings): 2.7 min on 4 vCPUs (Intel Xeon).", "Together these used 9.3 vCPU-hours."]}}